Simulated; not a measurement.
{"formula": "BaH2", "space_group": "Pnma", "property": "relaxed structure and formation energy", "method": {"name": "r²SCAN", "program": "dft", "known_error": "On compounds other than oxides and halides in our tests, it missed measured formation enthalpies by 0.06 eV per atom and volumes by 1.6% on average. Its competing phases and elements may have used any of our builds. Put on one zero, their energies agreed within 0.13 meV per atom in nine of ten, but about one magnetic run in fifty ended in another state."}, "notes": ["A learned potential took the relaxation's first steps, and DFT finished it. No distortion of lower symmetry was looked for, except any that an order of spins or orbitals brings, so the crystal may be unstable against one.", "The hull is built from a list of measured and predicted phases of these elements, in the same method. Most of those were relaxed by a learned potential and then loosely by DFT, which in a few left the potential's cell as it was.", "The formation energy leaves out zero-point energy, which matters with so much hydrogen.", "A label such as H1 counts that element's sites, in the structure's order.", "The formation energy is relative to bcc Ba and H₂ molecules.", "The gap in r²SCAN is typically 20 to 30% too narrow, by our tests."], "structure": {"cell": {"a": 6.806, "b": 4.147, "c": 7.867}, "sites": [["Ba", "4c", 0.2394, 0.25, 0.1136], ["H", "4c", 0.3545, 0.25, 0.4292], ["H", "4c", 0.4712, 0.25, 0.8197]], "relaxed_in": "r²SCAN", "before_relaxation": {"source": "a measured one from the Crystallography Open Database", "space_group": "Pnma", "cell": {"a": 6.792, "b": 4.168, "c": 7.858}, "sites": [["Ba", "4c", 0.2397, 0.25, 0.1114], ["H", "4c", 0.354, 0.25, 0.4135], ["H", "4c", 0.457, 0.25, 0.826]]}}, "values": {"formation_energy_eV_per_atom": -0.637, "energy_above_hull_meV_per_atom": 0, "cohesive_energy_eV_per_atom": 2.87, "band_gap_eV": 3.3, "gap_is_direct": false, "least_direct_gap_eV": 3.84, "density_g_per_cm3": 4.17, "volume_Å3_per_atom": 18.51, "magnetic_order": "none", "dimensions_of_bonding": 3, "is_polar": false, "nearest_neighbours_Å": {"Ba–H": 2.6}, "neighbours": {"Ba": "9 H at 2.60 to 3.00 Å", "H1": "4 Ba (1 at 2.60, 2 at 2.61 and 1 at 2.64 Å)", "H2": "5 Ba (1 at 2.80, 2 at 2.91 and 2 at 3.00 Å)"}, "lowest_mixture_of_other_formulas": [{"formula": "Ba2H3", "space_group": "P-4m2", "share_of_atoms": 0.833, "formation_energy_eV_per_atom": -0.494, "structure_is_from": "Alexandria"}, {"formula": "H2", "share_of_atoms": 0.167}], "energy_above_that_mixture_meV_per_atom": -225}, "measured": ["Measured at an unlisted temperature: a = 6.792 Å, b = 4.168 Å and c = 7.858 Å (Zeitschrift für Kristallographie 209, 458, 1994; COD 8103886). The relaxed volume is 0.2% smaller. In the measured cell, the relaxed fractional coordinates put every atom but H within 0.02 Å of its measured place, and every H within 0.13 Å. A measured place of H is often rough, above all where it was found with X-rays, which hardly see H and put it too near the atom that it is bonded to.", "The measured enthalpy of formation is −0.617 eV per atom, at 298 K, by solution calorimetry, taken here to be of the form with space group Pnma (quoted by Parker, Journal of Physical and Chemical Reference Data, 1995).", "The measured pressure of the first change of structure is 1.6 GPa, to the hexagonal Ni₂In type (quoted by Shuttleworth et al., The Journal of Physical Chemistry Letters, 2023).", "Another published value of the pressure of the first change of structure is about 2.5 GPa, to the hexagonal Ni₂In type, at room temperature (quoted by Novak et al., Scientific Reports, 2022).", "A measured enthalpy of formation is usually for about 298 K, and from the elements in their standard states. It includes zero-point motion and the heat that the compound and its elements take up from 0 K, which a calculated formation energy leaves out.", "Measured: density 4.21 g/cm³ (C29).", "Measured: density 4.21 g/cm³ (298 K).", "Measured: density 4.16 g/cm³ (orthorhombic, 298 K).", "Measured: formation enthalpy -40.9 kcal/mol (distorted PbCl2 type).", "Measured: formation enthalpy -40.9 kcal/mol, or -0.591 eV/atom (distorted PbCl2 type).", "Measured: formation enthalpy -171.2 kJ/mol, or -0.5915 eV/atom (298 K).", "Measured: volume 18.54 Å³/atom (diffraction)."], "notes_on_the_results": {"notes": ["Through its 9 H, Ba shares faces with 4 Ba, edges with 8 Ba, and corners with 4 Ba.", "Learned potentials relaxed some other structures of this formula and put them higher, and DFT didn't calculate them, so one may still be lower. The nearest are in space groups P4/nmm and P6_3/mmc, and are estimated to lie about 20 and 20 meV per atom higher.", "The relaxed crystal is itself among the listed phases, one from the Materials Project, and the Materials Project or the COD lists a sample in its space group.", "No moments survive from a start with parallel spins.", "The band gap is indirect, from a point near k = (0.27, 0, 0) to a point near k = (0.4, 0.33, 0). The least direct gap lies at a point near k = (0.4, 0.33, 0). Here k is in the reciprocal axes of the conventional cell."]}, "run_times": {"relaxation_and_ground_state": ["r²SCAN single point, 2 runs (12 atoms): 7 s (54 k-points, spin-polarised) and 8 s (168 k-points) on 4 vCPUs.", "r²SCAN relaxation (12 atoms, 54 k-points, 4 steps): 9 s on 4 vCPUs (AMD EPYC).", "r²SCAN single point with band energies (12 atoms, 54 k-points, bands at 86 k-points): 5 s on 16 vCPUs (AMD EPYC).", "r²SCAN single point with band energies, 2 runs (12 atoms, 54 k-points): 8 s (bands at 8 k-points) and 11 s (bands at 41 k-points) on 4 vCPUs (AMD EPYC).", "Together these used 4.2 vCPU-minutes."]}}